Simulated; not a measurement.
{"formula": "BaCa2LaIn4", "space_group": "R-3m", "property": "orbital make-up of the electronic states", "method": {"name": "r²SCAN, with Löwdin's projections of the states", "program": "our DFT code", "known_error": "In our tests on 61 crystals, our DFT code and VASP agreed within 0.05 eV on a centre and 1 point on a share nine times in ten, but another choice of orbitals often changes a share by 10 to 60% of itself, and typically moves a centre by 0.1 eV, or by 0.3 for an early metal's d and 0.7 for a metal's p."}, "notes": ["Our DFT code projects the states on free atoms' orbitals, made orthogonal by Löwdin's method, and our own script averages over energy, so counts and shares are approximate.", "A shell's centre is the mean energy of the middle 80% of its filled states, over all its element's atoms, and its marks are the means around their 10% and 90% points. Its count includes its share of the bonds, so a formally empty shell has one too.", "Energies are from the Fermi level, and states are counted down to −12 eV, or −17 for Ba 5p, La 5d, In 5s and In 5p. A shell may have gaps between its marks, so its centre is a mean and needn't be a level. Weight in a distant band can pull a mark far out, and the centre too.", "Densities of states are of both spins, and are converged to about 5%, except beside narrow peaks and in dips. Those at the Fermi level are averaged over about 0.1 eV, so beside a steep edge they take in its tail.", "The rest of the states lies in shells that aren't named, such as most elements' outer s, or in no orbital, as between the atoms. Most metals' empty p shells aren't projected on, so their neighbours' counts and shares take in part of that weight.", "The empty d shells of Ba and Ca are projected on for the shares, and not for the counts.", "The d shells of Ba, Ca and La are wide enough to take in part of the neighbours' states, so their weight in the filled states and at the Fermi level can be too high.", "The f shell of La is empty in the free atom, so its count is mixed in from other states, and its weight in the filled states and at the Fermi level depends much on the projection.", "These states are calculated without spin–orbit coupling, which would split Ba 5p and In 5p."], "structure": {"cell": {"a": 5.609, "c": 27.865}, "sites": [["Ba", "3a", 0, 0, 0], ["Ca", "6c", 0, 0, 0.2495], ["La", "3b", 0, 0, 0.5], ["In", "6c", 0, 0, 0.1262], ["In", "6c", 0, 0, 0.3813]], "relaxed_in": "r²SCAN", "starting_structure": "a calculated one from the Alexandria database"}, "values": {"filled_shells": {"Ba 5p": {"electrons_per_atom": 5.9, "centre_eV": -13.82, "lower_mark_eV": -14.1, "upper_mark_eV": -13.3}, "La 5d": {"electrons_per_atom": 2.3, "centre_eV": -2.07, "lower_mark_eV": -5.3, "upper_mark_eV": -0.4}, "La 4f": {"electrons_per_atom": 0.2, "centre_eV": -0.85, "lower_mark_eV": -2.9, "upper_mark_eV": -0.1}, "In 5s": {"electrons_per_atom": 1.5, "centre_eV": -5.29, "lower_mark_eV": -6.4, "upper_mark_eV": -3.2}, "In 5p": {"electrons_per_atom": 2.5, "centre_eV": -1.46, "lower_mark_eV": -4.1, "upper_mark_eV": -0.4}}, "states_at_the_fermi_level_per_eV_per_atom": 0.57, "mean_states_per_eV_per_atom_in_ranges_from_the_fermi_level": {"−1.5 to 0 eV": 0.65, "−0.3 to 0 eV": 0.51, "0 to 0.3 eV": 0.64, "0 to 1.5 eV": 0.83}, "shares_at_the_fermi_level_percent": {"In 5p": 46, "Ca 3d": 18, "La 5d": 15, "Ba 5d": 8, "In 5s": 4, "La 4f": 4, "the rest": 5}, "states_at_the_fermi_level_per_eV_per_atom_of_its_element": {"Ba 5d": 0.35, "Ca 3d": 0.42, "La 5d": 0.67, "La 4f": 0.17, "In 5s": 0.047, "In 5p": 0.53}}, "ground_state": {"method": "r²SCAN", "program": "our DFT code", "energy_above_hull_meV_per_atom": 38, "magnetic_order": "none"}, "notes_on_the_results": {"notes": ["Within 1.5 eV of the Fermi level the density of states, per eV and atom and averaged over about 0.1 eV, is highest (1.73) at the upper end of that range. Within 1.5 eV of the Fermi level it is lowest (0.40) at −0.30 eV."]}, "run_times": {"this_property": ["Our DFT code, r²SCAN single point with density of states, 2 runs (8 atoms, 8×8×8 k-mesh, 14×14×14 k-mesh for the density of states): 34 to 35 s each on 16 vCPUs (AMD EPYC).", "Of these, the runs added for the analysis of the shells (methods run: r²SCAN) used 9.1 vCPU-minutes.", "Of these, the runs added for the analysis of the Fermi level (methods run: r²SCAN) used 9.3 vCPU-minutes.", "A calculation may also rest on runs that weren't added for it."]}}